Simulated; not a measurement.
{"formula": "MgSe", "space_group": "Fm-3m", "property": "point defect", "of": {"defect": "interstitial H"}, "method": {"name": "HSE06 supercell at one k-point, with the atoms held where r²SCAN left them after a search in PBEsol, and corrected for its size", "program": "VASP 6.6.1, with our DFT code for the band gap and the permittivities, and pydefect 0.10.1 for the correction", "known_error": "This sort of defect wasn't checked systematically, but donors' levels deeper than 0.1 eV were 0.3 eV from measured ones on average, and anion vacancies' 0.5 eV."}, "notes": ["Charges from +1 to −1 were calculated, in a supercell of 54 atoms whose images lie 11.6 Å apart. There, at one mean-value k-point, away from Γ, VASP relaxed nine defect structures with PBEsol, and then, with r²SCAN, the best at each charge that the defect held. A relaxation stops, often at its first step in the second functional, once it is predicted to gain under 4 meV more in the first or 8 meV in the second, and that gain is counted. One that runs out of steps may have up to 50 meV left. The size correction (after Kumagai and Oba) uses a static permittivity of 17.2.", "Only the nearest neighbours are listed, so longer bonds may be left out.", "The remaining notes are on the crystal's structure and ground state.", "A real form can lie above another if it is made at high pressure or temperature. DFT can also misrank two forms, as r²SCAN puts rutile above anatase, and hcp Co above bcc.", "The gap in r²SCAN is typically 20 to 30% too narrow, by our tests."], "caution": "Some of these results are doubtful; see the notes after them.", "structure": {"cell": {"a": 5.473}, "sites": [["Mg", "4a", 0, 0, 0], ["Se", "4b", 0.5, 0.5, 0.5]], "relaxed_in": "r²SCAN", "starting_structure": "a measured one from the Crystallography Open Database"}, "values": {"host_band_gap_eV": 2.66, "stable_charges": null, "transition_levels": [{"charges": "+1/-1", "above_valence_band_eV": null, "below_conduction_band_eV": null}]}, "ground_state": {"method": "r²SCAN", "program": "our DFT code", "energy_above_hull_meV_per_atom": 11, "magnetic_order": "none"}, "notes_on_the_results": {"notes": ["VASP then ran HSE06 on three of the defect's structures and on the perfect cell, with the atoms held. Those are the states that were stable in r²SCAN or might become so, and the hybrid hasn't tested any other charge. The valence-band top is the perfect cell's highest level, moved by r²SCAN's step from its k-point to the true top, and the gap of 2.7 eV is HSE06's by our DFT code.", "As the Fermi level rises through the gap, the defect's charge seems to go from +1 to −1. (+1/−1) isn't settled: at a charge of 0, the study in r²SCAN, with self-interaction taken out, traps its electron, and the hybrid binds it less than that study does, and by under 0.6 eV if at all, on a structure from that study. Whatever that state's energy, the charges +1 and −1 cross 2.25 eV above the valence-band top and 0.41 eV below the conduction-band bottom, so the donor level is at least that deep. The charge of −1 may not be stable at all, since the state at a charge of 0 may lie lower.", "Counting from the valence-band top, the study from r²SCAN's energies, in the same gap, has (+1/0) at 1.92 eV; (0/−1) unsettled at 2.63 eV. That study's energy at a charge of 0 isn't plain r²SCAN's, whose self-interaction tends to spread a carrier. The trapped electron's energy is taken from its orbital, as calculated in the same structure without that carrier. Not all of that study's levels are settled.", "At a charge of +1, it has 1 Se at 1.58 Å. At a charge of −1, it has 2 Mg at 1.75 to 1.86 Å.", "With self-interaction taken out, the study in r²SCAN traps an electron 0.74 eV from the conduction-band bottom, at a charge of 0. Methods can differ by half an eV or more on such a carrier, even on one structure.", "These further numbers aren't settled. A state at a charge of 0 isn't counted, since a carrier is bound less than in r²SCAN with its self-interaction taken out. If it is counted, then by HSE06's own states, at +1, 0 and −1, (+1/0) lies 0.06 eV inside the conduction band.", "HSE06 often makes so wide a gap too narrow, by a few tenths of an eV or, in the widest, by over 2 eV, so levels may lie further from one edge or both than is given, and one just inside the true gap may be missed.", "The remaining notes are on the crystal's structure and ground state.", "The crystal lies 11 meV per atom above another structure of this formula, one from the Materials Project in space group P6_3mc."]}, "run_times": {"this_property": ["Our DFT code, r²SCAN single point (2 atoms, 6×6×6 k-mesh): 4 s on 4 vCPUs (AMD EPYC).", "Our DFT code, HSE06 single point with band energies (2 atoms, 6×6×6 k-mesh, bands at 1 k-point): 6 s on 16 vCPUs (AMD EPYC).", "Our DFT code, r²SCAN single point with band energies (2 atoms, 432 k-points, bands at 4 k-points): 6 s on 4 vCPUs (AMD EPYC).", "Our DFT code, r²SCAN DFPT Γ-point phonons, permittivity and Born charges with their ground state (2 atoms, 6×6×6 k-mesh, further k-points of its own for the field's response): 9 s on 4 vCPUs (Intel Xeon).", "pydefect, finite-size charge corrections, 17 runs: 2 to 3 s each on 4 vCPUs, summing to 44 s.", "Its runs, timed or not, include those on the perfect crystal, and the semilocal search for the defect's structures."]}}